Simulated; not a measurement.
{"formula": "CdNbO3F", "space_group": "P2_1/m", "property": "orbital make-up of the electronic states", "method": {"name": "r²SCAN, with Löwdin's projections of the states", "program": "our DFT code", "known_error": "In our tests on 61 crystals, our DFT code and VASP agreed within 0.05 eV on a centre and 1 point on a share nine times in ten, but another choice of orbitals often changes a share by 10 to 60% of itself, and typically moves a centre by 0.1 eV, or by 0.3 for an early metal's d and 0.7 for a metal's p."}, "notes": ["Our DFT code projects the states on free atoms' orbitals, made orthogonal by Löwdin's method, and our own script averages over energy, so counts and shares are approximate.", "A shell's centre is the mean energy of the middle 80% of its filled states, over all its element's atoms, and its marks are the means around their 10% and 90% points. Its count includes its share of the bonds, so a formally empty shell has one too.", "What a shell has below the lowest energy that is counted, as in the 2s bands of N, O and F, is left out, so its count can be short.", "In our tests against measurement (in arXiv:1505.05245 and arXiv:2007.11150), r²SCAN put the d states of Zn and Cd 1.6 to 3.2 eV too high.", "Energies are from the valence-band top, and states are counted down to −12 eV, or −17 for Cd 4d. A shell may have gaps between its marks, so its centre is a mean and needn't be a level. Weight in a distant band can pull a mark far out, and the centre too.", "The shares of the highest filled and the lowest empty state are means over any states that are degenerate with them. Those within 0.3 eV can differ, since a flatter band nearby can outweigh that state.", "The rest of the states lies in shells that aren't named, such as most elements' outer s, or in no orbital, as between the atoms. Most metals' empty p shells aren't projected on, so their neighbours' counts and shares take in part of that weight.", "The remaining notes are on the crystal's structure and ground state.", "In a wide-gap oxide of Ti, V, Nb, Ta, Mo or W, the gap in r²SCAN is typically 0 to 15% below the measured edge of absorption, by our tests."], "structure": {"cell": {"a": 6.658, "b": 3.746, "c": 7.091, "beta": 110.73}, "sites": [["Cd", "2e", 0.1358, 0.25, 0.2089], ["Nb", "2e", 0.3402, 0.25, 0.7925], ["O", "2e", 0.1023, 0.25, 0.8814], ["O", "2e", 0.2078, 0.25, 0.5287], ["O", "2e", 0.5768, 0.25, 0.134], ["F", "2e", 0.6456, 0.25, 0.7581]], "relaxed_in": "r²SCAN", "starting_structure": "a calculated one from the Open Quantum Materials Database"}, "values": {"filled_shells": {"Cd 4d": {"electrons_per_atom": 10.0, "centre_eV": -5.74, "lower_mark_eV": -6.2, "upper_mark_eV": -3.8}, "Nb 4d": {"electrons_per_atom": 2.5, "centre_eV": -3.09, "lower_mark_eV": -4.9, "upper_mark_eV": -1.2}, "O 2p": {"electrons_per_atom": 4.9, "centre_eV": -1.82, "lower_mark_eV": -4.5, "upper_mark_eV": -0.3}, "F 2p": {"electrons_per_atom": 5.7, "centre_eV": -2.97, "lower_mark_eV": -5.0, "upper_mark_eV": -1.3}}, "shares_within_0.3_eV_of_the_valence_band_top_percent": {"O 2p": 84, "Cd 4d": 7, "F 2p": 5, "Nb 4d": 1, "the rest": 2}, "shares_within_0.3_eV_of_the_conduction_band_bottom_percent": {"Nb 4d": 74, "O 2p": 16, "F 2p": 2, "the rest": 8}, "shares_of_the_highest_filled_state_percent": {"O 2p": 87, "Cd 4d": 8, "F 2p": 2, "the rest": 2}, "shares_of_the_lowest_empty_state_percent": {"Nb 4d": 79, "O 2p": 16, "F 2p": 1, "the rest": 3}}, "ground_state": {"method": "r²SCAN", "program": "our DFT code", "energy_above_hull_meV_per_atom": 17, "magnetic_order": "none"}, "notes_on_the_results": {"notes": ["The remaining notes are on the crystal's structure and ground state.", "The crystal's relaxation began in space group P-1 with 12 atoms in the primitive cell, and ended within 0.03 Å of the higher symmetry of space group P2_1/m."]}, "run_times": {"this_property": ["Our DFT code, r²SCAN single point with density of states (12 atoms, 112 k-points, 1,215-point k-mesh for the density of states): 20 s on 16 vCPUs (Intel Xeon)."]}}